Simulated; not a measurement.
{"formula": "CaCdPb", "space_group": "P-62m", "property": "Seebeck coefficient against doping and temperature", "of": {"carriers": "holes"}, "method": {"name": "Boltzmann equation at a constant relaxation time, on HSE06's bands with spin–orbit coupling, as our own script fitted them to its levels and r²SCAN's", "program": "The DFT code and BoltzTraP2 26.3.1", "known_error": "In our tests on five undoped semimetals at 300 K, it had the wrong sign in two, and missed the measured coefficients by 8 to 79 μV/K, while it gave another, Fe₂VAl, a false gap of about 1 eV. In later tests with the DFT code on ScAs and WSi₂, whose bands overlap by over 1 eV, it had the right signs, and missed their small coefficients by up to 7 μV/K. Our only test on a doped crystal whose bands overlap by over 0.1 eV in r²SCAN was Cu₃SbSe₄, which is really a semiconductor, and there it missed measured coefficients by up to 370 μV/K."}, "notes": ["BoltzTraP2 interpolated the bands from 632 k-points that symmetry leaves distinct, and misses further points near the edges by about 5 meV.", "Each mass is that of one parabolic band with as many holes and the same conductivity or Seebeck coefficient. Those are of the holes alone, and count the undoped crystal's own among them.", "The values without an axis are for grains of all orientations side by side.", "While one sign of carrier conducts, the coefficient depends on how the relaxation time changes with energy, and not on its length. The second set of values has scattering in proportion to the density of states, which in doped crystals missed measurements by more, nearly always falling short, and sometimes had the wrong sign. Among undoped semimetals it had the measured sign in CoSi, NbP, NbAs, TaAs and ScAs, but on r²SCAN's bands not in Fe₂VAl.", "Doping only moves the Fermi level in the static crystal's bands, which is crude at 10²¹ per cm³. Phonon drag and polarons are left out, and whether the crystal can be so doped or so heated isn't calculated.", "The remaining notes are on the crystal's structure and ground state.", "A real form can lie above another if it is made at high pressure or temperature. DFT can also misrank two forms, as r²SCAN puts rutile above anatase, and hcp Co above bcc."], "caution": "Some of these results are doubtful; see the notes after them.", "structure": {"cell": {"a": 7.795, "c": 4.746}, "sites": [["Ca", "3f", 0.4253, 0, 0], ["Cd", "3g", 0.7493, 0, 0.5], ["Pb", "1a", 0, 0, 0], ["Pb", "2d", "1/3", "2/3", 0.5]], "relaxed_in": "r²SCAN", "starting_structure": "a calculated one from the Materials Project"}, "values": {"net_doping_per_cm3": [1e+18, 1e+19, 1e+20, 1e+21], "seebeck_coefficient_microvolt_per_K": {"300 K": [-29, -29, -32, 8], "600 K": [-49, -49, -51, -1], "900 K": [-58, -58, -59, -14]}, "seebeck_coefficient_with_scattering_by_density_of_states_microvolt_per_K": {"300 K": [-28, -28, -29, 2], "600 K": [-22, -22, -19, 7], "900 K": [-14, -13, -11, 1]}, "seebeck_coefficient_by_axis_microvolt_per_K": {"a": {"300 K": [-32, -32, -37, 6], "600 K": [-53, -53, -57, -11], "900 K": [-62, -62, -65, -32]}, "c": {"300 K": [-22, -22, -21, 10], "600 K": [-38, -38, -36, 12], "900 K": [-48, -47, -45, 10]}}, "conductivity_over_relaxation_time_1e18_per_ohm_m_s": {"300 K": [110, 100, 99, 54], "600 K": [100, 100, 97, 57], "900 K": [100, 100, 97, 63]}, "conductivity_over_relaxation_time_by_axis_1e18_per_ohm_m_s": {"a": {"300 K": [110, 110, 110, 45], "600 K": [110, 110, 100, 48], "900 K": [110, 110, 100, 54]}, "c": {"300 K": [88, 87, 84, 73], "600 K": [91, 91, 87, 75], "900 K": [96, 96, 92, 79]}}, "undoped_seebeck_coefficient_microvolt_per_K": {"300 K": -29, "600 K": -49, "900 K": -58}, "undoped_seebeck_coefficient_with_scattering_by_density_of_states_microvolt_per_K": {"300 K": -28, "600 K": -22, "900 K": -14}, "undoped_seebeck_coefficient_by_axis_microvolt_per_K": {"a": {"300 K": -32, "600 K": -53, "900 K": -62}, "c": {"300 K": -22, "600 K": -38, "900 K": -48}}, "undoped_conductivity_over_relaxation_time_1e18_per_ohm_m_s": {"300 K": 110, "600 K": 100, "900 K": 100}, "undoped_conductivity_over_relaxation_time_by_axis_1e18_per_ohm_m_s": {"a": {"300 K": 110, "600 K": 110, "900 K": 110}, "c": {"300 K": 88, "600 K": 91, "900 K": 96}}, "undoped_carriers_of_each_sign_per_cm3": {"300 K": 5.6e+20, "600 K": 5.7e+20, "900 K": 6e+20}, "fermi_level_below_the_valence_band_top_eV": {"300 K": [0.72, 0.72, 0.73, 0.95], "600 K": [0.72, 0.72, 0.74, 0.95], "900 K": [0.73, 0.73, 0.75, 0.96]}, "conductivity_mass_in_electron_masses": {"300 K": [0.42, 0.42, 0.42, 0.53], "600 K": [0.42, 0.43, 0.43, 0.54], "900 K": [0.44, 0.44, 0.45, 0.56]}, "seebeck_mass_in_electron_masses": {"300 K": [0.26, 0.26, 0.26, 0.35], "600 K": [0.27, 0.27, 0.28, 0.34], "900 K": [0.29, 0.29, 0.3, 0.34]}, "highest_power_factor_over_relaxation_time_1e10_W_per_m_K2_s": {"300 K": 0.32}, "doping_at_that_power_factor_per_cm3": {"300 K": 1e+21}, "seebeck_coefficient_at_that_power_factor_microvolt_per_K": {"300 K": 8}, "overlap_of_these_bands_eV": 0.93}, "ground_state": {"method": "r²SCAN", "program": "dft", "energy_above_hull_meV_per_atom": 8, "magnetic_order": "none"}, "notes_on_the_results": {"notes": ["The bands are r²SCAN's, corrected by a fit to HSE06's own levels at 51 k-points. Near the edges the fit misses a point that is left out of it by about 20 meV, on average.", "The bands have an overlap of 0.93 eV, against an overlap of 0.80 eV in r²SCAN with spin–orbit coupling. A narrow gap or an overlap can change much with the method, and these results with it.", "Within 0.3 eV of their top, the valence bands have maxima at Γ (one valley).", "If the real crystal has a gap, even HSE06 may leave it too narrow or closed, since the structure was relaxed without one, which can move the bonds that set it.", "The undoped crystal's own electrons and holes change the coefficient by 10 μV/K or more up to 10²⁰ per cm³ at 300 K, up to 10²¹ at 600 K and up to 10²¹ at 900 K, and the second set's often at heavier doping and lower temperature too. Those values, of which some even have their sign reversed, hang on the overlap, and on giving electrons and holes the same relaxation time.", "The undoped values hang on the overlap, and the coefficient above all on the assumption that electrons and holes have the same relaxation time.", "The highest power factor is sought among the dopings of 10¹⁷ to 10²¹ per cm³ that give the coefficient the carriers' own sign, and leave the Fermi level within 0.5 eV of the overlap. At 300 K it is still rising at one of those limits. At 600 and 900 K there is no such doping. At 300 K its coefficient is under 100 μV/K in size, so the carriers' own conduction of heat would leave a poor thermoelectric.", "The remaining notes are on the crystal's structure and ground state.", "The crystal lies 8 meV per atom above another structure of this formula, one from our own calculations in space group P6_3mc."]}, "run_times": {"this_property": ["r²SCAN+SOC single point with band energies, 12 runs (9 atoms, 243 k-points): from 33 s (bands at 9 k-points) to 85 s (bands at 83 k-points) on 16 vCPUs, summing to 11 min.", "Gaussian-process model of a hybrid's correction to the bands, 4 runs: 2 s each on 4 vCPUs (AMD EPYC), summing to 8 s.", "HSE06+SOC single point with band energies, 6 runs (9 atoms, 36 k-points, light settings): from 1.7 min (bands at 6 k-points) to 4.2 min (bands at 9 k-points) on 32 vCPUs, summing to 18 min.", "BoltzTraP2, band interpolation and Boltzmann transport (9 atoms, 22 bands, 632 irreducible k-points): 25 s on 4 vCPUs (AMD EPYC).", "BoltzTraP2, band interpolation and search for valleys (9 atoms, 22 bands, 632 irreducible k-points): 15 s on 4 vCPUs (AMD EPYC).", "Together these used 13 vCPU-hours."]}}